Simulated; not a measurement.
{"formula": "FrRb2Au3Sb2", "space_group": "R-3m", "property": "electric field gradients and quadrupole couplings", "method": {"name": "r²SCAN+rVV10", "program": "dft", "known_error": "These runs use's own PAW data, which differ from the ground state's."}, "notes": ["The gradients are for atoms at rest. Vzz is the tensor's principal value of largest size. A coupling is the size of eQVzz/h, for the isotope's tabulated quadrupole moment Q (Stone, IAEA, INDC(NDS)-0833, 2021).", "Spin–orbit coupling is left out, which can move the gradients at and beside Au and Sb. In our tests it moved some heavy elements' by next to nothing, and Bi's in Bi₂Se₃ by over half.", "We haven't compared a gradient at Fr with measurement, so the known error doesn't cover it.", "The remaining notes are on the crystal's structure and ground state.", "Nearly all the compounds of Fr from which the hull is built are copies of like elements' compounds, so a missing competing phase is likelier than usual.", "The gap in r²SCAN+rVV10 is typically 20 to 30% too narrow, by our tests."], "structure": {"cell": {"a": 6.511, "c": 21.9}, "sites": [["Fr", "3a", 0, 0, 0], ["Rb", "6c", 0, 0, 0.4197], ["Au", "9d", 0.5, 0, 0.5], ["Sb", "6c", 0, 0, 0.2527]], "relaxed_in": "r²SCAN+rVV10", "starting_structure": "a guess, made by putting other elements into another crystal's structure, with its cell estimated from like compounds, by learned potentials and a fit to DFT's volumes"}, "values": {"sites": {"Fr": {"Vzz_1e21_V_per_m2": -10.7, "asymmetry": 0.0}, "Rb": {"Vzz_1e21_V_per_m2": 3.08, "asymmetry": 0.0, "isotope": "87Rb", "quadrupole_coupling_size_MHz": 9.95, "highest_NQR_line_MHz": 4.97}, "Au": {"Vzz_1e21_V_per_m2": -44.7, "asymmetry": 0.12, "Vzz_axis": "towards a neighbouring Sb", "isotope": "197Au", "quadrupole_coupling_size_MHz": 591, "highest_NQR_line_MHz": 296}, "Sb": {"Vzz_1e21_V_per_m2": 0.113, "asymmetry": 0.0, "isotope": "121Sb", "quadrupole_coupling_size_MHz": 1.48, "highest_NQR_line_MHz": 0.445}}}, "ground_state": {"method": "r²SCAN+rVV10", "program": "dft", "energy_above_hull_meV_per_atom": 0, "magnetic_order": "none"}, "notes_on_the_results": {"notes": ["Among the atoms of Au, Vzz lies along 3 different directions.", "By Löwdin's projections in the DFT code, Au's d orbitals hold 9.80 electrons, and dxy + dx²−y² − (dxz + dyz)/2 − dz² is +0.13, with z along the axis of Vzz. These counts move charge from anions to cations, so they compare only between sites with like neighbours, and to about 0.03 electron. A positive imbalance makes Vzz more positive, but uneven p orbitals, which aren't counted, often outweigh it.", "The gradient at Au is less sure than the known error says. Those of linear gold(I) were 11 to 38% too small, and those of square-planar gold(III) up to 1.9 mm/s off, most of all where the measured one is near zero."]}, "run_times": {"this_property": ["r²SCAN+rVV10 single point with electric field gradients (8 atoms, 196 k-points): 30 s on 4 vCPUs (Intel Xeon).", "r²SCAN+rVV10 single point (8 atoms, 196 k-points): 56 s on 4 vCPUs (Intel Xeon).", "Together these used 5.7 vCPU-minutes."]}}